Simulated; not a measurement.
{"formula": "LaYIn", "space_group": "I4mm", "property": "magnetic ground state among collinear orders", "method": {"name": "r²SCAN", "program": "dft", "known_error": "On metals with no moment on V to Ni or in an f shell in our tests, it told rightly whether a magnet has a net moment or is an antiferromagnet in 4 of 7, gave moments to 7 of 18 that have no magnetic order, and made weak magnets' moments several times too large. Its competing phases and elements may have used any of our builds. Put on one zero, their energies agreed within 0.13 meV per atom in nine of ten, but about one magnetic run in fifty ended in another state."}, "notes": ["The moments are spins alone, and a site's is that within a sphere whose radius is about 0.4 of its atom's shortest bond."], "caution": "Some of these results are doubtful; see the notes after them.", "structure": {"cell": {"a": 3.896, "c": 12.533}, "sites": [["La", "2a", 0, 0, 0], ["Y", "2a", 0, 0, 0.3013], ["In", "2a", 0, 0, 0.6679]], "relaxed_in": "r²SCAN", "starting_structure": "a calculated one from the Alexandria database"}, "values": {"magnetic_order": "antiferromagnetic", "kind_of_order_is_decided_in_this_method": true, "net_moment_μB_per_formula_unit": 0.0, "site_moments_μB": {"La": [0.36, -0.36], "Y": [0.29, -0.29]}, "list_of_orders": [{"order": "the ground state's order (spins opposed in none of the La–Y pairs at 3.74 Å and all at 3.83 Å)", "energy_meV_per_magnetic_atom": -7.0}, {"order": "spins opposed in half of the La–Y pairs at 3.74 Å and none at 3.83 Å (0.2 μB on La and 0.2 μB on Y)", "energy_meV_per_magnetic_atom": -0.7}, {"order": "parallel spins", "energy_meV_per_magnetic_atom": 0}]}, "ground_state": {"method": "r²SCAN", "program": "dft", "energy_above_hull_meV_per_atom": 86}, "notes_on_the_results": {"notes": ["By their coarse meshes of k-points, the list's energies can be several meV off.", "The crystal's relaxation moved far from the starting structure.", "Spins are parallel out to 3.71 Å, and opposed in all of the La–Y pairs at 3.78 Å and in none of the La–La pairs at 3.90 Å. The spins form (001) layers 2.5 to 3.8 Å apart, two up and two down. Only some starts reach its moments, and DFT often gives such a metal moments that the real one lacks, so this one's may not be real.", "This is the lowest state found from 19 collinear starts. The list's distances and energies, per La or Y atom, are from rougher runs with fewer k-points, on one structure close to the final one. With the two compared states relaxed and with the full k-points, this state lies 5.7 meV per La or Y atom below parallel spins.", "Parallel spins gain 50 meV per La or Y atom over the state without moments, to which they first led, when they are relaxed from the opposed order's symmetrised structure and larger moments. That shifts atoms by up to 0.07 Å, and the gain includes any tilts or other moves that come with it. The comparison of the orders is with that state."]}}